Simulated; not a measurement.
{"formula": "TlAgICl", "space_group": "P3m1", "property": "effective masses", "method": {"name": "r²SCAN+rVV10 without spin–orbit coupling or phonons, as the bare bands' conductivity masses, averaged over each edge's carriers at 300 K", "program": "The DFT code and BoltzTraP2 26.3.1", "known_error": "Without spin–orbit coupling, masses in compounds of Tl, Pb, Bi, Po or At can be far off, and in our tests on two lead chalcogenides were about four times the measured ones or more."}, "notes": ["A carrier's mass is the harmonic mean over directions.", "The distance to the next band is the least at one k-point, among the states within 0.1 eV of the edge.", "Spin–orbit coupling on its heavy atoms can change the masses markedly.", "The remaining notes are on the crystal's structure and ground state.", "r²SCAN+rVV10 puts Cu's and Ag's filled d levels too high, so such a compound's gap is typically 1 to 2 eV too narrow, and can close.", "With spin–orbit coupling a gap in r²SCAN+rVV10 is usually too narrow, so it needn't be nearer the real one than the gap without."], "structure": {"cell": {"a": 4.649, "c": 7.329}, "sites": [["Tl", "1a", 0, 0, 0], ["Ag", "1b", "1/3", "2/3", 0.4613], ["I", "1c", "2/3", "1/3", 0.3381], ["Cl", "1b", "1/3", "2/3", 0.8103]], "relaxed_in": "r²SCAN+rVV10", "starting_structure": "a calculated one from the Alexandria database"}, "values": {"electron_mass_mₑ": 0.34, "electron_masses_by_direction_mₑ": {"in the ab plane": 0.26, "along c": 1.0}, "electron_density_of_states_mass_mₑ": 0.39, "effective_density_of_conduction_states_at_300_K_per_cm3": 6.2e+18, "conduction_bottom_at": "A", "distance_to_the_next_conduction_band_eV": 2.32, "hole_mass_mₑ": 1.4, "hole_masses_by_direction_mₑ": {"in the ab plane": 1.2, "along c": 2.8}, "hole_density_of_states_mass_mₑ": 4.0, "effective_density_of_valence_states_at_300_K_per_cm3": 2e+20, "valence_top_at": "A", "distance_to_the_next_valence_band_eV": 0.0}, "ground_state": {"method": "r²SCAN+rVV10", "program": "dft", "energy_above_hull_meV_per_atom": 62, "magnetic_order": "none"}, "run_times": {"this_property": ["r²SCAN+rVV10 single point with band energies, 5 runs (4 atoms, 100 k-points): from 5 s (bands at 1 k-point) to 19 s (bands at 237 k-points) on 4 vCPUs (Intel Xeon), summing to 72 s.", "r²SCAN+rVV10 single point with band energies, 2 runs (4 atoms, 100 k-points, bands at 320 k-points): 10 to 11 s each on 16 vCPUs (Intel Xeon).", "BoltzTraP2, band interpolation and Boltzmann transport (4 atoms, 4 bands, 747 irreducible k-points): 23 s on 4 vCPUs (AMD EPYC).", "Together these used 12 vCPU-minutes."]}}